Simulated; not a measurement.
{"formula": "TaVO4", "space_group": "I4_1md", "property": "pair of antisites", "of": {"defect": "Ta and V on each other's sites", "charge": 0}, "method": {"name": "r²SCAN+U (U = 1 eV on V) supercell, relaxed in a fixed cell", "program": "dft", "known_error": "It wasn't checked against measurement; in our tests larger cells changed it by up to 0.52 eV, and may change it by more where the two atoms aren't neighbours or leave their sites."}, "notes": ["Two nearby atoms of unlike elements, from among Ta and V, were exchanged in a ferromagnetic supercell of 96 atoms that repeats every 11.2 Å, and all atoms were relaxed in the fixed cell.", "Only the neutral defect was calculated, though in a crystal with a gap a charged one may cost less.", "The values leave out spin–orbit coupling.", "The remaining notes are on the crystal's structure and ground state.", "In our tests on oxides, the gap in r²SCAN with a U missed measured ones by 0.5 eV on average, and was about as often too wide as too narrow.", "r²SCAN+U can choose the wrong magnetic order, or give one to a crystal that really has none."], "caution": "Some of these results are doubtful; see the notes after them.", "structure": {"cell": {"a": 6.614, "c": 6.091}, "sites": [["Ta", "4a", 0, 0, 0], ["V", "4a", 0, 0, 0.4883], ["O", "8b", 0, 0.2991, 0.4809], ["O", "8b", 0, 0.3022, 0.9947]], "relaxed_in": "r²SCAN+U (U = 1 eV on V)", "starting_structure": "a calculated one from the Materials Project"}, "values": {"energy_to_exchange_two_nearby_atoms_eV": 0.2}, "ground_state": {"method": "r²SCAN+U", "program": "dft", "energy_above_hull_meV_per_atom": 0, "magnetic_order": "ferromagnetic"}, "notes_on_the_results": {"notes": ["The cheapest pair is Ta–V (2.97 Å), whose exchange takes 0.20 eV.", "The mean distance to the atoms that were nearest to each site goes from 1.99 to 2.03 Å with V on Ta's site (6 O) and from 2.02 to 1.99 Å with Ta on V's site (6 O, which end at 1.90 to 2.08 Å).", "The exchanged atoms' moments: V +1.5 μB, against +1.5 on its own site. Each is counted in a sphere whose size follows the atom's shortest bond, so part of a change can come from that. The crystal's gap in r²SCAN+U is 1.26 eV, and the swap leaves no level deep in it, and no free electrons or holes.", "With a U, electrons can settle in several states. Those beside the swap weren't fully searched, and no start moved an electron between atoms, so a lower state may have been missed.", "A learned potential (PET-OMat) gave DFT its first guesses, and found no other low minimum by pushing the atoms around this pair, leaving aside any in which it goes back. Also relaxed: Ta–V (3.12 Å), 0.35 eV higher."]}, "run_times": {"this_property": ["The learned potential PET-OMat, relaxations of a supercell with an antisite pair (96 atoms, 2 defect positions): 46 s on 16 vCPUs (Intel Xeon).", "r²SCAN+U relaxation in a fixed cell, 3 runs (96 atoms, 2×2×2 k-mesh, spin-polarised): from 66 s (5 steps) to 85 s (6 steps) on 16 vCPUs (AMD EPYC), summing to 3.9 min.", "r²SCAN+U single point, 7 runs (96 atoms, spin-polarised): from 42 s (2×2×2 k-mesh) to 99 s (3×3×3 k-mesh) on 16 vCPUs (AMD EPYC), summing to 6.6 min.", "r²SCAN+U single point, 2 runs (12 atoms, spin-polarised): 10 s (4×4×4 k-mesh) and 17 s (6×6×6 k-mesh) on 4 vCPUs (AMD EPYC).", "Together these used 3.0 vCPU-hours.", "Its runs, timed or not, include those on the perfect crystal."]}}